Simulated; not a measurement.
{"formula": "CsCuCdF6", "space_group": "Imma", "property": "relaxed structure and formation energy", "method": {"name": "r²SCAN", "program": "dft", "known_error": "On oxides and halides in our tests, it missed measured formation enthalpies by 0.07 eV per atom and volumes by 1% on average. Its competing phases and elements may have used any of our builds. Put on one zero, their energies agreed within 0.13 meV per atom in nine of ten, but about one magnetic run in fifty ended in another state."}, "notes": ["A learned potential took the relaxation's first steps, and DFT finished it. No distortion of lower symmetry was looked for, except any that an order of spins or orbitals brings, so the crystal may be unstable against one.", "The hull is built from a list of measured and predicted phases of these elements, in the same method. Most of those were relaxed by a learned potential and then loosely by DFT, which in a few left the potential's cell as it was.", "In our tests the cohesive energies of 22 transition metals missed by 0.4 eV per atom on average, and a compound carries its elements' errors in proportion.", "A label such as F1 counts that element's sites, in the structure's order.", "The formation energy is relative to bcc Cs, fcc Cu, hcp Cd and F₂ molecules.", "Our list of phases has no other structure of this formula, so none was compared.", "r²SCAN can choose the wrong magnetic order, or give one to a crystal that really has none."], "caution": "Some of these results are doubtful; see the notes after them.", "values": {"formation_energy_eV_per_atom": -2.313, "energy_above_hull_meV_per_atom": 0, "cohesive_energy_eV_per_atom": 3.53, "band_gap_eV": 1.29, "gap_is_direct": true, "least_direct_gap_eV": 1.29, "density_g_per_cm3": 4.77, "volume_Å3_per_atom": 16.37, "magnetic_order": "antiferromagnetic", "kind_of_order_is_decided_in_this_method": true, "net_moment_μB_per_formula_unit": 0.0, "dimensions_of_bonding": 3, "is_polar": false, "nearest_neighbours_Å": {"Cu–F": 1.87, "Cd–F": 2.17, "Cs–F": 3.05}, "neighbours": {"Cs": "9 F (1 at 3.05, 4 at 3.17 and 4 at 3.29 Å) [1 more F at 3.53 Å]", "Cu": "6 F (2 at 1.87 and 4 at 1.88 Å) [CuF₆ octahedron]", "Cd": "6 F (2 at 2.17 and 4 at 2.26 Å) [CdF₆ octahedron, angles 75 to 105°]", "F1": "2 Cu at 1.87 Å (173° apart)", "F2": "2 Cd at 2.17 Å (124° apart) and 1 Cs at 3.05 Å", "F3": "1 Cu at 1.88 Å, 1 Cd at 2.26 Å (Cu–F–Cd 127°) and 2 Cs at 3.17 and 3.29 Å"}, "shortest_distances_of_other_pairs_Å": {"Cu–Cd": 3.71, "Cu–Cu": 3.74, "Cd–Cd": 3.83}, "lowest_mixture_of_other_formulas": [{"formula": "CsCuF4", "space_group": "P4/mmm", "share_of_atoms": 0.667, "formation_energy_eV_per_atom": -2.202, "structure_is_from": "our own calculations"}, {"formula": "CdF2", "space_group": "Fm-3m", "share_of_atoms": 0.333, "formation_energy_eV_per_atom": -2.495, "structure_is_from": "the Materials Project"}], "energy_above_that_mixture_meV_per_atom": -13}, "structure": {"cell": {"a": 7.484, "b": 7.66, "c": 10.278}, "sites": [["Cs", "4e", 0, 0.25, 0.6037], ["Cu", "4c", 0.25, 0.25, 0.25], ["Cd", "4a", 0, 0, 0], ["F", "4e", 0, 0.25, 0.2606], ["F", "4e", 0, 0.25, 0.9001], ["F", "16j", 0.2405, 0.0769, 0.1208]], "relaxed_in": "r²SCAN", "before_relaxation": {"source": "a calculated one from the Alexandria database", "space_group": "Imma", "cell": {"a": 7.641, "b": 7.757, "c": 10.436}, "sites": [["Cs", "4e", 0, 0.25, 0.605], ["Cu", "4c", 0.25, 0.25, 0.25], ["Cd", "4a", 0, 0, 0], ["F", "4e", 0, 0.25, 0.2577], ["F", "4e", 0, 0.25, 0.8994], ["F", "16j", 0.2415, 0.0754, 0.1203]]}}, "notes_on_the_results": {"notes": ["Through its 6 F, Cu shares corners with 2 Cu (Cu–F–Cu 173°) and 4 Cd. Through its 6 F, Cd shares corners with 4 Cu and 2 Cd (Cd–F–Cd 124°). That count leaves out Cs.", "The band gap is direct, at the zone-boundary point k = (0.5, 0, 0.5). The valence bands are as high at Γ, to within 0.01 eV. The conduction bands are as low at a point near k = (0.55, 0, 0.16), to within 0.01 eV. Here k is in the reciprocal axes of the conventional cell.", "Without a U, the gap in r²SCAN of a compound with moments on an open d shell can be several times too narrow."]}, "run_times": {"relaxation_and_ground_state": ["The learned potential PET-MAD, first guess at the structure, which DFT may not use (18 atoms): 15 s on 4 vCPUs (AMD EPYC).", "r²SCAN single point, 4 runs (18 atoms): from 10 s (72 k-points, light settings) to 16 s (4×4×4 k-mesh, spin-polarised, light settings) on 4 vCPUs, summing to 57 s.", "r²SCAN single point, 18 runs (spin-polarised): from 5 s (18 atoms, 72 k-points, light settings) to 41 s (36 atoms, 64 k-points, light settings) on 16 vCPUs, summing to 6.4 min.", "r²SCAN relaxation, 2 runs (18 atoms, spin-polarised): 19 s (3×3×3 k-mesh, 6 steps) and 42 s (5×5×5 k-mesh, 7 steps) on 16 vCPUs (Intel Xeon).", "r²SCAN single point with band energies, 2 runs (18 atoms, 5×5×5 k-mesh, spin-polarised): 32 s (bands at 79 k-points) and 36 s (bands at 49 k-points) on 16 vCPUs (Intel Xeon).", "Together these used 2.4 vCPU-hours."]}}